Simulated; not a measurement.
{"property": "migration barrier of a dopant or an impurity", "host": "GaAs", "host_structure": "zinc-blende", "guest": "Hf", "defect": "interstitial Hf", "charge": 2, "unpaired_electrons": 2, "choice_of_charge": "A rough first look in r²SCAN tried the charges +2, +1 and 0. This one was taken as the lowest of those over part of the gap. It needn't be the stable one at a given Fermi level.", "definition": "The highest point of the lowest path that was found on which the guest can travel without end in at least one direction, counted from the defect's lowest form (a form is a relaxed local minimum), at a fixed charge and spin. As for diffusion in equilibrium, the path needn't pass through that form, though a guest that starts there has to get out of it first. The guest may take a host atom's site while that atom stays beside it (within 3.3 Å for the lowest form, unless the path has a lower one, and about 4.7 Å on the way, or 0.3 Å more in the larger cell). It leaves out the energy to form the defect, and any trapping at others.", "method": "Plane-wave PAW DFT in our DFT code, on the host's r²SCAN lattice, with the supercell fixed and all atoms free. Forms were relaxed from many starts and joined by climbing-image elastic bands, in r²SCAN at 420 eV, in 64 sites with 2×2×2 k-points. The search then went on from its low forms and hops in 216 sites with one mean-value k-point. In all it took 142 relaxations and 84 bands in r²SCAN. r²SCAN's barrier is from single points on the deciding structures, at 520 eV with 2×2×2 k-points. HSE06's adds to each of those the change from r²SCAN to HSE06 in the 64-site cell, where both relaxed the forms and the bands. HSE06 had no search of its own. The number of unpaired electrons was held, and a path on which it changes could be lower. A charged cell has a uniform background, and no correction, which would nearly cancel in a barrier. There is no zero-point, thermal, spin–orbit or added dispersion term.", "known_errors": "Against measured barriers of interstitials, r²SCAN missed 13 in covalent semiconductors, mostly silicon, by 0.11 eV on average (at worst 0.75 too low); 5 of H, Li and He in TiO₂, SnO₂ and In₂O₃ by 0.42 eV on average (at worst 1.15 too low); and 10 loosely measured ones, most in nitrides, by 0.43 eV on average (at worst 1.15 too low). HSE06 did about as well. None was of a halogen or in HfO₂, ZrO₂ or Al₂O₃, and a measured barrier can include trapping or be along a harder direction. The search can miss a lower form or path. A second one, with other random starts and twice the effort, moved 3 of 97 barriers by over 0.1 eV. VASP, on the same structures, came within 0.02 eV of 18 r²SCAN barriers of closed-shell defects in hosts with a gap, on average, and 0.11 at worst.", "doubts": ["Some of these results are doubtful; see the notes after them."], "migration_barrier_eV": {"r2SCAN": 1.65, "HSE06": 1.77}, "r2SCAN_barrier_is_for_travel": "in all three dimensions", "directions": {"about": "These are r²SCAN's as relaxed, and those by extent count from form A. Directions and planes are in the conventional cell, and stand for their equivalents, which together may span more dimensions than one path does. All but the lowest had a lighter search, and so are upper bounds.", "r2SCAN_barriers_by_extent_of_travel_eV": {"in all three dimensions": 1.63}}, "path": {"about": "Structures and energies here are r²SCAN's as relaxed, before the final single points, and energies count from form A. A letter stands for all of a form's copies by symmetry, and a hop may be taken either way. Up to five of the lowest forms are listed, with those on the path. Other atoms than those named may lie well off their sites.", "forms": {"A": {"r2SCAN_energy_eV": 0.0, "is": "Hf between the sites. Nearest to the guest are 4 Ga at 2.67 to 2.77 Å and 6 As at 2.79 to 2.93 Å."}, "B": {"r2SCAN_energy_eV": 0.43, "is": "Hf between the sites. Nearest to the guest are 4 As at 2.57 to 2.61 Å, 1 Ga at 2.71 Å and 5 Ga at 3.02 to 3.14 Å."}, "C": {"r2SCAN_energy_eV": 1.23, "is": "Hf on a site of Ga, with a displaced Ga atom 2.6 Å from it. Nearest to the guest are 4 As at 2.60 to 2.63 Å and 1 Ga at 2.63 Å."}}, "hops": [{"hop": 1, "between": ["A", "B"], "largest_moves": "Hf by 2.4 Å", "r2SCAN_energies_along_it_eV": [0.0, 0.45, 1.63, 1.0, 0.47, 0.46, 0.43], "is_the_highest": true, "its_moments_or_occupations_change_on_the_way": true}], "a_sequence_of_hops_that_repeats": [1, 1], "at_the_highest_saddle": "Nearest to the guest are 3 As at 2.56 to 2.61 Å and 3 Ga at 2.62 to 2.80 Å."}, "other_spins_with_energies_over_this_lowest_form": [{"unpaired_electrons": 0, "is_a_closed_shell": true, "lowest_form_eV": {"r2SCAN": 0.02, "HSE06": 0.02}, "top_of_its_path_eV": {"r2SCAN": 0.98, "HSE06": 1.01}}], "r2SCAN_as_relaxed_by_sites_in_the_supercell_eV": {"64": 1.71, "216": 1.63, "64, for the larger cell's form and saddle": 1.71}, "structures": {"about": "The cells are the host's r²SCAN ones. The atoms are those within 4.5 Å of the guest, in Å from it, as r²SCAN relaxed them. The saddle needn't lie beside the lowest form.", "space_group": "F-43m (216)", "conventional_cell_ang": [[5.667, 0.0, 0.0], [0.0, 5.667, 0.0], [0.0, 0.0, 5.667]], "supercell_ang": [[0.0, 0.0, 17.001], [17.001, 0.0, 0.0], [0.0, 17.001, 0.0]], "lowest_form": ["Hf 0.00 0.00 0.00", "Ga 1.57 1.58 -1.47", "Ga 1.57 -1.47 1.59", "Ga -1.47 1.60 1.60", "Ga -1.58 -1.61 -1.61", "As -2.79 -0.02 -0.02", "As -0.02 -2.82 -0.02", "As -0.03 -0.03 -2.82", "As 2.92 0.01 0.01", "As 0.00 2.93 0.02", "As 0.00 0.02 2.93"], "highest_saddle": ["Hf 0.00 0.00 0.00", "As 1.01 -2.29 -0.53", "As -2.29 1.01 -0.53", "As 0.84 0.84 2.32", "Ga -0.71 -0.71 -2.42", "Ga -0.78 2.52 0.93", "Ga 2.53 -0.78 0.93", "Ga 2.13 2.13 -1.95", "As -2.03 -2.02 2.22", "Ga -0.62 -3.53 0.87", "Ga -3.53 -0.62 0.87", "As 0.81 0.81 -3.55", "As 0.76 3.66 -0.59", "As 3.66 0.76 -0.59", "Ga -0.64 -0.64 3.69"]}, "notes_on_the_results": {"doubts": ["The search reached its limit of time before it had tried every likely hop, so a lower path is likelier than usual.", "If the spin changes on the way, to 0 unpaired electrons, the barrier in r²SCAN could be as low as 0.98 eV. The crossing between the spins wasn't calculated.", "If the spin changes on the way, to 0 unpaired electrons, the barrier in HSE06 could be as low as 1.01 eV. The crossing between the spins wasn't calculated."]}, "warnings_in_any_run_including_those_set_aside": {"cutoff_below_recommended": "The cutoff of 420 eV is below the recommended 500 eV.", "changed_orbitals": "An atom's p, d or f electrons moved to other orbitals or atoms between two SCF runs.", "changed_spin": "The magnetic moment of an atom or the cell changed by 0.4 Bohr magnetons between two SCF runs.", "lost_moment": "An atom or the cell lost its initial magnetic moment.", "neb_electronic_states": "The barrier may be based on energies from two different electronic states.", "neb_end_point": "The last end point has a residual force of 0.0501 eV/Å, so the barrier from this end point is underestimated."}, "run_times": ["a first look at one charge, with several r²SCAN relaxations side by side, in our DFT code (65 atoms): 1,547 s on 16 vCPUs (AMD EPYC).", "a stretch of the search, which is many r²SCAN relaxations and elastic bands, in our DFT code, 9 runs (65 to 217 atoms): 1,810 to 7,665 s each on 32 vCPUs (AMD EPYC, Intel Xeon).", "r²SCAN single point, in our DFT code, 6 runs (65 atoms): 33 to 141 s each on 16 vCPUs (AMD EPYC).", "a stretch of the search, which is many r²SCAN relaxations and elastic bands, in our DFT code, 5 runs (65 atoms): 2,528 to 6,252 s each on 16 vCPUs (AMD EPYC).", "r²SCAN single point, at the higher cutoff and on the finer mesh, in our DFT code, 2 runs (217 atoms): 797 to 1,044 s each on 32 vCPUs (AMD EPYC).", "relaxations in r²SCAN and then in HSE06, in our DFT code, 4 runs (65 atoms): 306 to 1,328 s each on 16 vCPUs (AMD EPYC).", "elastic bands in r²SCAN and then in HSE06, with their ends' relaxations, in our DFT code (65 atoms): 3,275 s on 32 vCPUs (AMD EPYC).", "HSE06 single point, in our DFT code, 2 runs (65 atoms): 293 to 817 s each on 16 vCPUs (AMD EPYC).", "r²SCAN single point, at the higher cutoff and on the finer mesh, in our DFT code, 4 runs (217 atoms): 613 to 748 s each on 16 vCPUs (AMD EPYC).", "elastic bands in r²SCAN and then in HSE06, with their ends' relaxations, in our DFT code (65 atoms): 2,259 s on 16 vCPUs (AMD EPYC).", "r²SCAN single points that test a closed shell against spin-polarised states, in our DFT code (217 atoms): 938 s on 32 vCPUs (AMD EPYC).", "r²SCAN and HSE06 single points that test a closed shell against spin-polarised states, in our DFT code, 2 runs (65 atoms): 2,046 to 2,325 s each on 16 vCPUs (AMD EPYC)."]}